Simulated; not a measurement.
{"film": "amorphous Ga–Zn oxide (Ga:Zn = 1:1)", "defect": "one added H", "method": "Plane-wave PAW DFT in VASP 6.6.1, with the potentials In_d, Ga_d_GW, Zn, O and H, at 450 eV, in a periodic amorphous cell of about 72 metal atoms, made self-consistent at the one k-point (¼, ¼, ¼). Each run begins with a rough one in PBEsol, which in a charged cell gives a BRMIX warning, as it starts from neutral atoms. Every run is a single point at a structure that r²SCAN relaxed in our DFT code, in a cell that a learned potential had quenched. A defect's structure is a minimum from a search about one site. It needn't be the lowest there, nor its charge the stable one. The cell has one defect for about 100 O, and a uniform background cancels any charge. Its O are matched to the perfect film's by the least movement, which also names any vacant site, and a distance from the defect is from the nearest of that site and its H. r²SCAN and LAK are meta-GGAs, and HSE06 is a screened hybrid. A quadrupole coupling, as NMR sees it, is C_Q = eQV_zz/h, where V_zz is the largest principal value in size of the electric field gradient at the nucleus, with the atoms at rest and no spin. η is that tensor's asymmetry, from 0 to 1, and near 1 the sign of C_Q means little. Q is 2.85783 for ²H, −25.58 for ¹⁷O, 772 for ¹¹⁵In, 107 for ⁷¹Ga and 122 for ⁶⁷Zn, in mb (Pyykkö, Mol. Phys. 116, 1328, 2018), the last good to 8%. The cores are frozen, so their polarisation is left out. The atoms described are any H, any hydroxyl's O, the nearest metal to any H on metal and, where electrons are trapped, the nearby metal or pair of metals whose spheres gain most s electrons in r²SCAN. Beside an H, those must also match the metals that hold the electrons in our DFT code. If that leaves no O or no metal, the most changed one is added, which is that within 4 Å whose 1s level the defect moves most, up or down. In, Ga and Zn count as bonded to O within 2.65, 2.35 and 2.5 Å, and to H within 2.45, 2.2 and 2.25, and H to O within 1.3.", "film's_making": "The film is modelled by 8 cubic, periodic and stoichiometric cells of 162 atoms, with no surface and no hydrogen of their own. A learned potential cooled each from a melt, at 10 K/ps from 1,900 to 700 K, at no pressure. r²SCAN relaxed the cells to zero pressure, though a cube keeps a shear stress of about 1 GPa, and aged them: it put a vacancy (neutral, and +2) or a proton at each O, or a hydride beside each metal atom, relaxed, undid that and relaxed again, and kept any form that was over 0.04 eV lower with no O–O or metal–metal bond. A wider search can still find lower ones. A sputtered or ALD film isn't made so, and its structure may differ.", "known_errors": "Against PySCF's r²SCAN with all electrons in 11 small molecules, the gradients at In, Ga and Zn were on average 10 to 12% too small with the usual potentials, and 2 to 4% with semicore ones, which free the next s and p shells. With either they were about 4% too small at O, and 3% too large at H. In four cells of amorphous InGaZnO₄, semicore potentials raised In's by 10%, Ga's by 9% and Zn's by 4%. No value here is corrected for that. In five defects' cells with the usual potentials, a cutoff of 600 eV or four k-points moved an element's in r²SCAN by under 1% on average. No larger cell was tried, and no second code has repeated a film.", "lab_check": "Against seven measured couplings of Zn, Ga and O in crystalline oxides and hydroxides, r²SCAN's median miss was 20%, which misses our bar of 15%, LAK's 20% and HSE06's 18%. r²SCAN's were 20 to 26% too small at three Ga, 43% at the one Zn, and up to 17% too large at three O. With semicore potentials, which we tried afterwards, its median miss was 18%. We found none at In or H, or in a film.", "series": "Quadrupole couplings: added H atoms in amorphous Ga–Zn oxide (Ga:Zn = 1:1)", "cell": {"name": "cell 2, site 98", "atoms_with_no_defect": "Ga36 Zn36 O90", "side_Å": 12.53, "film's_density_g/cm³": 5.17}, "charge": "−1", "hydrogen_is": "H on metal", "atoms_within_4_Å_of_the_defect_or_described_below,_by_their_numbers_in_this_cell,_xyz_in_Å": "H 162: 0.00 0.00 0.00; Ga 30: -0.49 -1.48 -0.23; Ga 17: -0.37 2.07 -0.58; O 122: 0.48 2.11 1.04; O 115: -1.89 1.33 -1.37; O 146: -0.01 -1.99 -1.90; O 142: 0.14 -2.50 1.19; O 150: -2.35 -1.68 -0.13; Ga 34: 1.75 1.26 2.03; O 153: 0.47 2.15 -2.18; Zn 49: -3.09 0.12 -0.51; O 74: 2.68 -1.82 -0.38; Zn 61: 2.04 -2.01 1.64; Ga 26: 0.80 -0.90 -3.14; Zn 60: -0.92 -1.73 2.77; O 147: -1.81 -0.08 2.91; O 78: 2.82 -0.23 2.07; Ga 7: 3.32 -0.33 -1.23; O 129: 2.30 0.06 -2.72; Ga 32: -1.54 1.44 -3.22; O 106: 3.71 1.04 -0.07; O 90: -1.14 3.72 0.09; O 116: 0.89 1.08 3.65; O 87: -0.52 0.07 -3.96", "about_this_form": ["This form came from a search for H on metal, which usually isn't the lowest at this charge: in r²SCAN a hydroxyl beside a metal–metal bond is often lower."], "nuclei": [{"nucleus": "²H of atom 162", "is": "an H on metal", "neighbours_(and_how_many_O_each_metal_has)": "Ga at 1.57 Å (3 O), Ga at 2.18 Å (4 O); nearest O at 2.40 and 2.69 Å", "C_Q_MHz": {"r²SCAN": 0.079, "LAK": 0.083, "HSE06": 0.08}, "η": {"r²SCAN": 0.09, "LAK": 0.09, "HSE06": 0.09}}, {"nucleus": "¹⁷O of atom 122", "is": "the most changed O within 4 Å", "neighbours_(and_how_many_O_each_metal_has)": "Ga at 1.82 Å (4 O), Ga at 1.83 Å (4 O), Ga at 2.19 Å (5 O)", "from_the_defect_Å": 2.4, "in_the_perfect_film": "Ga at 1.90 Å (4 O), Ga at 1.92 Å (4 O), Ga at 1.95 Å (4 O)", "moved_from_there_Å": 1.8, "in_the_perfect_film_in_r²SCAN": {"C_Q_MHz": 6.07, "η": 0.38}, "C_Q_MHz": {"r²SCAN": 4.8, "LAK": 4.51, "HSE06": 4.97}, "η": {"r²SCAN": 0.84, "LAK": 0.83, "HSE06": 0.86}}, {"nucleus": "⁷¹Ga of atom 30", "is": "the nearest metal to an H on metal", "neighbours": "O at 1.82, 1.86 and 1.88 Å; H at 1.57 Å; nearest metal Zn at 3.04 Å", "from_the_defect_Å": 1.57, "in_the_perfect_film": "O at 1.81, 1.83, 1.87 and 1.95 Å; nearest metal Zn at 3.01 Å", "moved_from_there_Å": 0.24, "in_the_perfect_film_in_r²SCAN": {"C_Q_MHz": -16.3, "η": 0.91}, "C_Q_MHz": {"r²SCAN": 13.3, "LAK": 13.1, "HSE06": 13.6}, "η": {"r²SCAN": 0.46, "LAK": 0.44, "HSE06": 0.43}}], "other_atoms_within_4_Å": {"columns": "the atom (and its neighbours), its distance from the defect in Å, C_Q in MHz in the perfect film in r²SCAN, the same here in r²SCAN, LAK and HSE06, and η here in r²SCAN", "rows": ["Ga 17 (4 O and 1 H, was 4 O) 2.18 -16.7 26.4 26.7 27.4 0.84", "O 115 (Ga2Zn) 2.69 4.81 5.08 4.68 5.29 0.35", "O 146 (Ga2Zn) 2.75 6.07 5.50 5.14 5.69 0.37", "O 142 (GaZn3) 2.77 -1.40 -1.03 -0.97 -1.12 0.27", "O 150 (GaZn3) 2.90 3.63 2.71 2.49 2.85 0.81", "Ga 34 (4 O) 2.96 -7.3 23.8 23.8 24.6 0.51", "O 153 (GaZn2) 3.09 -4.41 -3.22 -3.04 -3.37 0.49", "Zn 49 (4 O) 3.13 -6.9 -12.3 -12.5 -12.7 0.51", "O 74 (Ga2Zn) 3.26 5.78 5.70 5.36 5.87 0.50", "Zn 61 (4 O) 3.30 -23.2 19.2 19.5 -19.7 0.99", "Ga 26 (4 O) 3.36 14.1 13.0 13.1 13.5 0.48", "Zn 60 (4 O) 3.39 -22.9 -22.1 -22.4 -23.1 0.43", "O 147 (GaZn2) 3.43 5.01 5.10 4.71 5.30 0.34", "O 78 (Ga2Zn) 3.51 4.70 4.93 4.71 5.05 0.58", "Ga 7 (4 O) 3.56 12.5 12.6 12.7 13.3 0.27", "O 129 (Ga2Zn) 3.56 5.50 5.36 5.06 5.52 0.45", "Ga 32 (4 O) 3.85 -6.6 -7.3 -7.4 -7.5 0.30", "O 106 (Ga3) 3.85 6.07 5.91 5.65 6.03 0.49", "O 90 (Ga2Zn2, was Ga2Zn) 3.89 4.65 -1.55 -1.48 -1.60 0.90", "O 116 (Ga2Zn) 3.91 4.89 4.77 4.43 4.98 0.17", "O 87 (Ga3) 3.99 6.10 6.10 5.69 6.34 0.27"]}, "run_times": ["r²SCAN ground state, with core levels and field gradients, in VASP, 2 runs (162 to 163 atoms): 400 to 475 s each on 16 vCPUs (Intel Xeon).", "LAK ground state, with core levels and field gradients, in VASP (163 atoms): 626 s on 16 vCPUs (AMD EPYC).", "HSE06 ground state, with core levels and field gradients, in VASP (163 atoms): 2,916 s on 16 vCPUs (AMD EPYC)."]}